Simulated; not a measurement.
{"material": "amorphous Si₀.₉Hf₀.₁O₂ on 4H-SiC", "family": "amorphous insulators on GaN and silicon carbide", "design": {"channel": "4H-SiC", "host": "Si", "guest": "Hf", "share": 0.1, "nitrogen": 0}, "what": "one cell of amorphous Si₀.₉Hf₀.₁O₂", "formula": "Hf4O76Si34", "method": "Quenched from the melt with the learned potential PET-MAD, which also gave the vibrations, and relaxed with its cell in r²SCAN (our DFT code). The gap with vibrations is from one snapshot, so its difference from the gap at rest is noisy. A gap is at Γ. It passes over one filled level for every 20 anions, and up to as many empty ones that are spread over fewer than ten atoms. The optical permittivity is from r²SCAN in VASP.", "check_against_measurements": {"summary": "Barriers for holes were compared with 18 photoemission values from three groups, mostly of simple oxides on GaN. A change of insulator within one group's values was 0.63 eV off, against 1.03 eV for predicting no change, but among the metal oxides alone it was hardly better than predicting no change. Barriers for electrons failed the same check (1.6 eV off, no better than no change), and oxynitrides, the interface's own dipole and the other properties are unchecked.", "properties": {"barrier for holes": {"bar": "missed, with an error in a change of 0.63 eV, where 0.5 was allowed and predicting no change gives 1.03", "least_change_taken_as_resolved": "0.65 eV"}}, "failed": {"barrier for electrons": "an error in a change of 1.63 eV, against a bar of 0.50 and 1.60 for predicting no change"}}, "known_limit": "Against 12 measured cases on GaN and SiC, ten of this method's conduction edges were within about 0.8 eV, as often high as low. MgO's was about 3 eV too low, and that of an oxide of Al and Ti 1.5 eV too high. So a change in the barrier for electrons between insulators was no better than predicting none.", "caveats": ["By our own rule, a cell is partly crystallised if its cations' strongest Bragg peak is over half a perfect crystal's. Glassy ones have 0.15 to 0.4 of it, and some lie between.", "The hybrid's gaps of these glasses can miss those of real films by about 2 eV either way. Silica's is 9.9 eV against a measured 8.9 (Afanas'ev and Stesmans, 2000), and MgO's barriers on GaN are 2.3 eV for holes and 0.1 for electrons, against a measured 1.2 and 2.8 (Supardan and colleagues, 2019)."], "quench_ps": 13.8, "partly_crystallised": false, "density_g_cm3": 2.942, "optical_permittivity_zz": 2.335, "gap_ev": {"r2scan": 5.562, "hse06": 6.714, "dielectric_dependent_pbe0": 9.304, "dielectric_dependent_pbe0_with_vibrations": 8.87}, "cations": {"Hf": {"anions_around": 5.5, "median_bond_angstrom": 2.01}, "Si": {"anions_around": 4.0, "median_bond_angstrom": 1.621}}, "largest_force_left_ev_angstrom": 0.026, "structure_from_learned_potential": {"lattice_angstrom": [[11.729, 0.0, 0.0], [0.0, 11.729, 0.0], [0.0, 0.0, 11.729]], "sites_fractional": [["Si", 0.6572, 0.334, 0.2465], ["Si", 0.6411, 0.8731, 0.1563], ["Si", 0.7995, 0.28, 0.6044], ["Hf", 0.0834, 0.3482, 0.5487], ["Si", 0.7091, 0.9881, 0.8182], ["O", 0.4813, 0.4137, 0.5635], ["O", 0.9856, 0.9332, 0.2436], ["O", 0.4948, 0.0933, 0.6818], ["Si", 0.9424, 0.6367, 0.9132], ["O", 0.1872, 0.9501, 0.9467], ["O", 0.6059, 0.5992, 0.5832], ["O", 0.1818, 0.4948, 0.4858], ["Si", 0.8076, 0.5482, 0.2915], ["O", 0.9571, 0.7516, 0.4208], ["O", 0.5611, 0.8802, 0.2682], ["O", 0.1285, 0.1302, 0.8206], ["O", 0.3837, 0.8295, 0.3887], ["O", 0.4889, 0.1087, 0.9331], ["O", 0.2947, 0.554, 0.8892], ["Hf", 0.1479, 0.7988, 0.702], ["O", 0.2214, 0.6661, 0.3787], ["Si", 0.0379, 0.5356, 0.7065], ["Hf", 0.0403, 0.6076, 0.4289], ["Si", 0.4737, 0.0379, 0.0526], ["O", 0.9518, 0.8718, 0.0348], ["O", 0.0341, 0.616, 0.0138], ["O", 0.6382, 0.7534, 0.0848], ["O", 0.6549, 0.5315, 0.0333], ["O", 0.0007, 0.1966, 0.2396], ["Si", 0.3017, 0.4709, 0.1722], ["O", 0.8637, 0.0594, 0.0941], ["Si", 0.2587, 0.7951, 0.4296], ["Si", 0.5677, 0.3288, 0.4956], ["O", 0.7847, 0.7422, 0.5619], ["O", 0.9443, 0.1007, 0.6644], ["O", 0.7629, 0.4252, 0.2472], ["O", 0.1596, 0.8703, 0.3726], ["Si", 0.6823, 0.6766, 0.4981], ["O", 0.8681, 0.9476, 0.5048], ["Si", 0.2543, 0.8812, 0.0466], ["O", 0.5816, 0.3544, 0.3594], ["Si", 0.9266, 0.8771, 0.899], ["O", 0.7693, 0.1522, 0.5547], ["Si", 0.5991, 0.4078, 0.0068], ["Si", 0.1335, 0.6574, 0.099], ["O", 0.5248, 0.9814, 0.4768], ["O", 0.1406, 0.9985, 0.6374], ["O", 0.3852, 0.9282, 0.0425], ["O", 0.0964, 0.4134, 0.7051], ["Si", 0.1158, 0.1935, 0.3166], ["Si", 0.3017, 0.2028, 0.1245], ["O", 0.308, 0.3415, 0.1249], ["O", 0.6668, 0.3295, 0.9179], ["O", 0.1822, 0.5386, 0.1511], ["O", 0.2399, 0.792, 0.5632], ["O", 0.774, 0.8856, 0.1913], ["Si", 0.9002, 0.8136, 0.5304], ["O", 0.7284, 0.1171, 0.8637], ["O", 0.422, 0.1327, 0.1407], ["O", 0.4789, 0.43, 0.9446], ["O", 0.7958, 0.6322, 0.1833], ["O", 0.6894, 0.3489, 0.5572], ["O", 0.9455, 0.5446, 0.8114], ["O", 0.7264, 0.2163, 0.2297], ["O", 0.3267, 0.4717, 0.3077], ["O", 0.3996, 0.5941, 0.4798], ["O", 0.8042, 0.2875, 0.7442], ["O", 0.1671, 0.2115, 0.5992], ["Si", 0.5164, 0.868, 0.3975], ["Si", 0.3596, 0.6553, 0.8114], ["Si", 0.4641, 0.0854, 0.5463], ["O", 0.0825, 0.7316, 0.2064], ["O", 0.1302, 0.6362, 0.7179], ["O", 0.2944, 0.7729, 0.793], ["O", 0.9932, 0.8103, 0.6293], ["O", 0.7323, 0.5965, 0.3966], ["O", 0.4107, 0.5942, 0.6976], ["Si", 0.7238, 0.6452, 0.0659], ["Si", 0.0525, 0.0558, 0.7335], ["Si", 0.4102, 0.5469, 0.9688], ["Si", 0.4722, 0.0455, 0.8096], ["O", 0.3279, 0.0661, 0.5264], ["O", 0.3936, 0.5501, 0.1058], ["O", 0.8166, 0.6586, 0.9643], ["O", 0.3332, 0.035, 0.8117], ["O", 0.8642, 0.2636, 0.9757], ["O", 0.5751, 0.9499, 0.8212], ["O", 0.2548, 0.1609, 0.9999], ["O", 0.228, 0.744, 0.04], ["O", 0.5105, 0.2039, 0.4968], ["O", 0.1989, 0.9214, 0.1658], ["Si", 0.8341, 0.0412, 0.5996], ["Si", 0.2891, 0.546, 0.416], ["Hf", 0.8687, 0.2139, 0.1398], ["Si", 0.4769, 0.5505, 0.5869], ["O", 0.1276, 0.0925, 0.416], ["O", 0.5938, 0.7702, 0.4515], ["O", 0.0037, 0.9563, 0.816], ["O", 0.2204, 0.1684, 0.2286], ["O", 0.918, 0.3191, 0.5495], ["O", 0.5813, 0.351, 0.132], ["O", 0.4655, 0.6602, 0.9073], ["Si", 0.1931, 0.092, 0.5386], ["Si", 0.1039, 0.8644, 0.2476], ["O", 0.7529, 0.9759, 0.6886], ["O", 0.9768, 0.7571, 0.853], ["Si", 0.2294, 0.0734, 0.8969], ["O", 0.7915, 0.902, 0.8891], ["Si", 0.7708, 0.25, 0.8738], ["Si", 0.8918, 0.936, 0.1429], ["O", 0.9398, 0.529, 0.3257], ["O", 0.9829, 0.5498, 0.5755], ["O", 0.5962, 0.982, 0.0826], ["O", 0.1229, 0.3116, 0.3831]]}, "structure_after_r2scan": {"lattice_angstrom": [[11.546, 0.046, 0.05], [0.046, 12.167, -0.327], [0.05, -0.327, 11.601]], "sites_fractional": [["Si", 0.657, 0.344, 0.2447], ["Si", 0.639, 0.8678, 0.1573], ["Si", 0.802, 0.2692, 0.597], ["Hf", 0.0835, 0.3548, 0.5433], ["Si", 0.7038, 0.988, 0.8035], ["O", 0.4876, 0.421, 0.5635], ["O", 0.9847, 0.9334, 0.2402], ["O", 0.4852, 0.0916, 0.6862], ["Si", 0.943, 0.6418, 0.9146], ["O", 0.1824, 0.9561, 0.9688], ["O", 0.6015, 0.612, 0.5906], ["O", 0.1751, 0.5026, 0.4853], ["Si", 0.8059, 0.5572, 0.3008], ["O", 0.9299, 0.7448, 0.3968], ["O", 0.5619, 0.8753, 0.2738], ["O", 0.1221, 0.1126, 0.8298], ["O", 0.3759, 0.8341, 0.3939], ["O", 0.4907, 0.0987, 0.9341], ["O", 0.296, 0.554, 0.8962], ["Hf", 0.1424, 0.7821, 0.7145], ["O", 0.2138, 0.6731, 0.3946], ["Si", 0.039, 0.5263, 0.7142], ["Hf", 0.0303, 0.6193, 0.4559], ["Si", 0.4794, 0.0394, 0.0568], ["O", 0.9544, 0.8776, 0.0196], ["O", 0.0439, 0.636, 0.0073], ["O", 0.6324, 0.7459, 0.0905], ["O", 0.6667, 0.5297, 0.0293], ["O", 0.0096, 0.1949, 0.2233], ["Si", 0.3038, 0.4764, 0.1659], ["O", 0.855, 0.0518, 0.0972], ["Si", 0.252, 0.8007, 0.4442], ["Si", 0.565, 0.3257, 0.4951], ["O", 0.7801, 0.7546, 0.5705], ["O", 0.9288, 0.0859, 0.6946], ["O", 0.7535, 0.4386, 0.261], ["O", 0.1465, 0.8698, 0.3915], ["Si", 0.6735, 0.6899, 0.5071], ["O", 0.8913, 0.94, 0.5171], ["Si", 0.2567, 0.8883, 0.0615], ["O", 0.574, 0.3431, 0.3575], ["Si", 0.932, 0.873, 0.8827], ["O", 0.7866, 0.1432, 0.5399], ["Si", 0.6061, 0.4107, 0.0058], ["Si", 0.1441, 0.6683, 0.098], ["O", 0.5222, 0.9893, 0.475], ["O", 0.1306, 0.0128, 0.6152], ["O", 0.3863, 0.9374, 0.052], ["O", 0.1039, 0.4113, 0.7081], ["Si", 0.1206, 0.1976, 0.3078], ["Si", 0.3126, 0.2127, 0.1216], ["O", 0.3105, 0.3474, 0.1196], ["O", 0.6772, 0.3225, 0.9258], ["O", 0.1891, 0.5496, 0.1386], ["O", 0.2456, 0.802, 0.581], ["O", 0.7764, 0.8773, 0.1822], ["Si", 0.8986, 0.8069, 0.5181], ["O", 0.7193, 0.1126, 0.8568], ["O", 0.435, 0.1449, 0.1395], ["O", 0.4899, 0.4341, 0.9343], ["O", 0.799, 0.6299, 0.1881], ["O", 0.6918, 0.3353, 0.5511], ["O", 0.9462, 0.5397, 0.8215], ["O", 0.7327, 0.234, 0.2149], ["O", 0.3187, 0.4829, 0.3035], ["O", 0.3989, 0.5931, 0.4808], ["O", 0.7986, 0.2742, 0.7379], ["O", 0.1625, 0.2207, 0.5917], ["Si", 0.5106, 0.8717, 0.4033], ["Si", 0.3566, 0.6515, 0.8196], ["Si", 0.4591, 0.0912, 0.5478], ["O", 0.0887, 0.7391, 0.2082], ["O", 0.1315, 0.6257, 0.7211], ["O", 0.2864, 0.7639, 0.8074], ["O", 0.0098, 0.7618, 0.5902], ["O", 0.7214, 0.6121, 0.4002], ["O", 0.4026, 0.5915, 0.7], ["Si", 0.7255, 0.6442, 0.072], ["Si", 0.0544, 0.0448, 0.7294], ["Si", 0.4183, 0.5462, 0.9675], ["Si", 0.4673, 0.0365, 0.8086], ["O", 0.3233, 0.0749, 0.5199], ["O", 0.4049, 0.547, 0.1066], ["O", 0.8185, 0.6695, 0.9712], ["O", 0.3279, 0.017, 0.8168], ["O", 0.8764, 0.2411, 0.9605], ["O", 0.5713, 0.943, 0.8127], ["O", 0.2616, 0.1632, 0.9982], ["O", 0.2391, 0.7543, 0.0456], ["O", 0.5051, 0.2078, 0.5084], ["O", 0.2062, 0.9223, 0.1883], ["Si", 0.8342, 0.037, 0.5994], ["Si", 0.2824, 0.5546, 0.4178], ["Hf", 0.8748, 0.2043, 0.1261], ["Si", 0.4763, 0.5533, 0.5877], ["O", 0.1262, 0.0996, 0.4011], ["O", 0.5832, 0.7812, 0.4672], ["O", 0.0288, 0.9251, 0.7905], ["O", 0.2339, 0.1776, 0.2264], ["O", 0.9213, 0.3117, 0.548], ["O", 0.5787, 0.3655, 0.1322], ["O", 0.4688, 0.6568, 0.9099], ["Si", 0.1866, 0.1033, 0.5278], ["Si", 0.1029, 0.8662, 0.2593], ["O", 0.7302, 0.9821, 0.6672], ["O", 0.9703, 0.7494, 0.8378], ["Si", 0.227, 0.0654, 0.9064], ["O", 0.8015, 0.91, 0.8601], ["Si", 0.772, 0.2377, 0.8675], ["Si", 0.8921, 0.9337, 0.1373], ["O", 0.9371, 0.5348, 0.3435], ["O", 0.9754, 0.5341, 0.5872], ["O", 0.5981, 0.9751, 0.0879], ["O", 0.1235, 0.3136, 0.3774]]}, "run_times": ["r²SCAN and HSE06 on the channel's crystal in our DFT code (8 atoms): 8 s on 16 vCPUs (Intel Xeon).", "melt, quench and vibrations of the glass with PET-MAD, 6 runs (114 atoms): 2,569 to 2,647 s each on 4 vCPUs (AMD EPYC).", "r²SCAN relaxation of the glass in our DFT code, 6 runs (114 atoms): 123 to 323 s each on 16 vCPUs (AMD EPYC, Intel Xeon).", "levels of the glass in our DFT code, once with HSE06 and twice with dielectric-dependent PBE0, 6 runs (114 atoms): 223 to 369 s each on 16 vCPUs (AMD EPYC, Intel Xeon).", "melt and quench of the insulator on the channel with PET-MAD, 10 runs (288 atoms): 881 to 2,048 s each on 16 vCPUs (AMD EPYC, Intel Xeon).", "r²SCAN relaxation of the stack in our DFT code, 10 runs (384 atoms): 214 to 573 s each on 16 vCPUs (AMD EPYC, Intel Xeon)."]}